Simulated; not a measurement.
{"step": "CH3CH(CH3)C(CH3)CH3* → CH3C(CH3)C(CH3)CH3* + H*", "face": "Ru(10-15)", "about": "Part of a network of reactions for the thermal atomic layer deposition of Ru on itself. The slab was cut from the crystal at rev-vdW-DF2's lattice (a = 2.711, c = 4.276 Å), and is 7.2 Å thick, with its lowest 50% of atoms held. It has narrow (0001) terraces, between steps of both close-packed sorts. In rev-vdW-DF2's tests of this slab with Cl, CO and an adatom, a finer k-mesh than the energies' moved an energy of adsorption by up to 0.01 eV (0.6%), a wider cell (where the site was the same) by 0.01 eV (0.6%), and more held layers by 0.13 eV (7.0%), where the percentages are of those energies' mean size.", "method": "Plane-wave PAW DFT in our DFT code. rev-vdW-DF2 made the structures and vibrations, from starts that learned potentials proposed, and r²SCAN+rVV10, optB88-vdW and RPBE are single points on those structures. optB88-vdW is close kin to rev-vdW-DF2, so their agreement shows little, and RPBE has no dispersion, so it binds large fragments too weakly. A star marks what is adsorbed. Each fragment is alone in its cell on a clean face, where a film that grows is crowded and rough. Energies are electronic, with no zero-point energy unless they say so. The slab is Ru80, with its lowest 40 atoms held, in a cell of 1.35 nm² by 25 Å, with a dipole correction. Its k-mesh is 2×2 shifted for structures and 3×3 for energies, which are extrapolated from a Gaussian smearing of 0.2 eV. Each energy had a search for lower electronic states. rev-vdW-DF2's also tested for a magnet, and the other methods have spin only where it found one. Wavenumbers are with the slab held still, so by the reduced mass the stretch of a bond to one of its atoms is too low, by up to about half where that atom is much the lighter. Reactants and products are each at their lowest found, and apart, from runs that aren't among those timed here. Atoms count as bonded within 1.22 times the sum of their covalent radii plus 0.1 Å, and hollows of different stacking aren't told apart.", "search": "The learned potential PET-MAD began 18 scans and 40 guesses with the bonds half made, and refined the lowest, which it also tried at 24 other places. Another learned potential climbed from 32 copies of the lowest tops. DFT tried 4 of the lowest paths, and a lower one may exist. Moves between sites and conformers are taken to be faster than the step. One calculator jumped between all these structures, which is the likely cause of any warning on its trajectory's energy.", "known_errors": ["Against 15 barriers of small molecules on Ru, Rh, Ir and NiAl, derived from measurements (three are those of functionals that match molecular beams, one of them RPBE), the mean absolute error was 0.41 eV (46% of the mean size) in rev-vdW-DF2, 0.50 (55%) in r²SCAN+rVV10, 0.35 (39%) in optB88-vdW and 0.16 (18%) in RPBE. On average rev-vdW-DF2 put the 7 from the gas 0.56 eV (77%) too low, the 5 splittings on the surface 0.29 eV (31%) too low and the 3 recombinations 0.28 eV (22%) too high. In rev-vdW-DF2, 29 differences between them of over 0.2 eV (0.87 on average) were 58% off, and 86% had the right sign. So rev-vdW-DF2 missed our pass mark (0.2 eV and 25%, with differences under 50% off and 85% right in sign). RPBE met it. Trends between faces are barely tested. No measured case had a halogen, a precursor or a large ligand, or was on Mo or a silicide.", "A random 162 steps were searched again on PET-MAD alone, about three times as hard and from another seed. In rev-vdW-DF2 its top was over 0.1 eV lower (about 14% of a typical barrier) in 24, and that much higher in 11. Only 10 of the lower ones were converged saddles that lead to the products, and those were at most 0.5 eV lower.", "As a test of the program alone, VASP made r²SCAN+rVV10 single points on the same structures for 1099 steps of smaller fragments without spin. Its barriers differed from our DFT code's by a mean 0.004 eV (0.6% of their mean size), and by at most 0.03."], "outcome": "The top is a saddle that was converged on DFT's forces, with a negative curvature along its mode. DFT relaxations from its two sides gave the structures before and after it. Those could stop at 0.05 eV/Å, so either may be a shelf and no true minimum.", "top_above_the_reactants_eV": {"rev-vdW-DF2": 0.04, "r²SCAN+rVV10": 0.04, "optB88-vdW": 0.06, "RPBE": 0.07, "range": "0.03 eV, of values near zero (0.02 eV without RPBE)"}, "reaction_energy_eV": {"rev-vdW-DF2": -0.72, "r²SCAN+rVV10": -0.79, "optB88-vdW": -0.71, "RPBE": -0.62, "range": "0.17 eV, 24% of their mean size (0.08 eV without RPBE)", "signs": "agree"}, "rates": {"about": "By transition-state theory, at kT/h over the highest in free energy of the top and the two sides, with no tunnelling, diffusion or count of equivalent paths. Where two fragments meet, a constant is per site, and is to be multiplied by both coverages. The adsorbate's atoms vibrate harmonically on a rigid slab, with imaginary modes and those under 50 cm⁻¹ raised to that, which understates the entropy of what is loosely bound.", "°C": [200, 300, 400], "forward": {"rev-vdW-DF2_zero_point_change_to_the_top_eV": -0.09, "rev-vdW-DF2_prefactor_over_the_top_at_300_°C_per_s": "8.5e+12", "log10_rate_constant_per_s": {"rev-vdW-DF2": [13.0, 13.1, 13.1], "r²SCAN+rVV10": [13.0, 13.1, 13.1], "optB88-vdW": [13.0, 13.1, 13.1], "RPBE": [13.0, 13.1, 13.1], "range": [0.0, 0.0, 0.0], "range_without_RPBE": [0.0, 0.0, 0.0]}}, "backward": {"rev-vdW-DF2_zero_point_change_to_the_top_eV": 0.02, "rev-vdW-DF2_prefactor_over_the_top_at_300_°C_per_s": "5.5e+12", "log10_rate_constant_per_s": {"rev-vdW-DF2": [4.0, 5.6, 6.7], "r²SCAN+rVV10": [3.2, 4.9, 6.1], "optB88-vdW": [4.0, 5.6, 6.7], "RPBE": [5.0, 6.4, 7.3], "range": [1.8, 1.5, 1.2], "range_without_RPBE": [0.8, 0.7, 0.6]}}}, "in_rev-vdW-DF2": {"apart": {"CH3CH(CH3)C(CH3)CH3*": "C to 1 Ru (×2); H to 1 Ru", "CH3C(CH3)C(CH3)CH3*": "C to 1 Ru (×2)", "H*": "H to 2 Ru"}, "along_the_path": {"before": {"eV_against_the_top_on_the_structures_mesh": -0.04, "parting_C10–H11_Å": 1.24, "bonded": "C to 1 Ru (×2); H to 1 Ru"}, "top": {"eV_against_the_top_on_the_structures_mesh": 0.0, "parting_C10–H11_Å": 1.47, "bonded": "C to 1 Ru (×2); H to 1 Ru"}, "after": {"eV_against_the_top_on_the_structures_mesh": -0.44, "parting_C10–H11_Å": 2.58, "bonded": "C to 1 Ru (×3); H to 1 Ru; H to 3 Ru"}}, "at_the_top": {"bonds_to_the_slab_Å": {"C5–Ru(s)": [2.17], "C10–Ru(s)": [2.32], "H11–Ru(s)": [1.71]}, "own_bonds_Å": {"C1–C5": 1.52, "C5–C6": 1.51, "C5–C10": 1.47, "C10–C12": 1.52, "C10–C16": 1.52}, "bader_charge_e": -0.12, "bader_charges_e": {"C1": 0.02, "C5": -0.1, "C6": -0.04, "C10": -0.06, "C12": 0.02, "C16": 0.03}, "work_function_eV": {"clean": 4.87, "with_it": 4.09}, "d_band_centre_of_the_bonded_atoms_when_clean_eV": -1.32, "largest_move_of_a_slab_atom_Å": 0.11, "wavenumbers_cm-1": "650i 55 60 70 124 182 201 218 221 234 244 299 348 398 408 428 436 556 660 698 849 900 922 961 965 987 1032 1058 1105 1135 1205 1306 1316 1340 1354 1367 1375 1404 1412 1420 1435 1443 1448 1503 1736 2545 2832 2872 2878 2921 2943 2947 2965 2992 3007 3021 3022", "structure_Å": "C1 0.00 0.00 2.26; H2 -0.23 1.01 1.91; H3 -0.16 -0.04 3.36; H4 -0.73 -0.67 1.79; C5 1.41 -0.45 1.93; C6 1.59 -1.93 2.21; H7 0.74 -2.51 1.83; H8 2.58 -2.37 1.86; H9 1.66 -2.15 3.30; C10 2.54 0.45 2.20; H11 3.19 0.92 0.97; C12 2.22 1.84 2.74; H13 3.11 2.48 2.74; H14 1.42 2.35 2.17; H15 1.85 1.77 3.78; C16 3.81 -0.12 2.83; H17 4.15 -1.04 2.33; H18 4.63 0.61 2.77; H19 3.62 -0.35 3.89; Ru(s) 2.10 0.09 -0.05"}}, "run_times": ["a search for a fragment's poses with the learned potential PET-MAD (99 atoms): 524 s on 16 vCPUs (Intel Xeon).", "a search for a step's saddles with the learned potential PET-MAD (99 atoms): 1,116 s on 16 vCPUs (AMD EPYC).", "rev-vdW-DF2 search for a saddle and its ends in our DFT code, with the learned potential PET-MAD choosing the steps, 2 runs (99 atoms): 480 to 1,230 s each on 16 vCPUs (AMD EPYC, Intel Xeon).", "rev-vdW-DF2 relaxation of a slab in our DFT code (80 atoms): 45 s on 16 vCPUs (AMD EPYC).", "rev-vdW-DF2 single point on a slab in our DFT code, with a search for lower electronic states, 3 runs (80 to 99 atoms): 31 to 525 s each on 16 vCPUs (AMD EPYC).", "r²SCAN+rVV10 single point on a slab in our DFT code, with a search for lower electronic states, 2 runs (80 to 99 atoms): 170 to 738 s each on 16 vCPUs (AMD EPYC, Intel Xeon).", "optB88-vdW single point on a slab in our DFT code, with a search for lower electronic states, 2 runs (80 to 99 atoms): 45 to 142 s each on 16 vCPUs (AMD EPYC).", "RPBE single point on a slab in our DFT code, with a search for lower electronic states, 2 runs (80 to 99 atoms): 39 to 102 s each on 16 vCPUs (AMD EPYC).", "searches for saddles and their ends with a learned potential, and not DFT (99 atoms): 18 s on one shared H100.", "rev-vdW-DF2 force constants of an adsorbate by finite differences in our DFT code, 4 runs (99 atoms): 921 to 3,028 s each on 16 vCPUs (AMD EPYC, Intel Xeon)."]}